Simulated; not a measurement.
{"formula": "Sm3CoGaS7", "space_group": "P6_3", "property": "band gap", "method": {"name": "HSE06, without phonons or spin–orbit coupling", "program": "our DFT code", "known_error": "In our tests on 44 magnetic insulators of 3d metals, HSE06 missed the measured gap, mostly an edge of absorption, by 0.7 eV on average, and was usually too wide."}, "notes": ["Whether the gap is direct is judged in the zone of the magnetic cell, which is twice as large as the crystal's primitive cell and folds its bands.", "Real 4f levels can lie within the gap, and absorb light below it.", "HSE06 can open a false gap in a magnetic chalcogenide, pnictide or intermetallic compound of V, Cr, Fe, Co or Ni that is really a metal, or make a real gap far too wide: in one of our tests three times the measured one.", "The remaining notes are on the crystal's structure and ground state.", "Sm is calculated as trivalent, with its 4f electrons held in the core, so their moment and levels are left out. Its PAW file is pslibrary's, regenerated with an added f projector that was set by agreement with VASP.", "Sm's empty 4f level may really lie below the conduction band, and narrow the gap.", "r²SCAN can choose the wrong magnetic order, or give one to a crystal that really has none."], "caution": "The crystal's structure or ground state is in some doubt; see the notes after the results.", "structure": {"cell": {"a": 9.769, "c": 6.184}, "sites": [["Sm", "6c", 0.1559, 0.3766, 0], ["Co", "2a", 0, 0, 0.1802], ["Ga", "2b", "1/3", "2/3", 0.5755], ["S", "2b", "1/3", "2/3", 0.2127], ["S", "6c", 0.0902, 0.5679, 0.7269], ["S", "6c", 0.0996, 0.2324, 0.4142]], "relaxed_in": "r²SCAN", "starting_structure": "a calculated one from the Materials Project"}, "values": {"band_gap_eV": 1.97, "gap_type": "direct", "least_direct_gap_eV": 1.97}, "ground_state": {"method": "r²SCAN", "program": "our DFT code", "energy_above_hull_meV_per_atom": 16, "band_gap_eV": 0.75, "magnetic_order_without_4f_moments": "antiferromagnetic", "kind_of_order_is_decided_in_this_method": false}, "notes_on_the_results": {"notes": ["The remaining notes are on the crystal's structure and ground state.", "In its magnetic order, a distortion shifts atoms by up to 0.02 Å, which is averaged out in the structure that is given."]}, "run_times": {"this_property": ["Our DFT code, HSE06 single point with band energies (48 atoms, 6 k-points, bands at 6 k-points, spin-polarised): 37 min on 32 vCPUs (AMD EPYC)."]}}